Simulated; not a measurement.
{"formula": "Y4SnGeC", "space_group": "Cmcm", "property": "electric field gradients and quadrupole couplings", "method": {"name": "r²SCAN", "program": "dft", "known_error": "In our tests on 74 crystals, 83 quadrupole couplings of various elements lay typically 10% from the measured ones, and within 25% four times in five, though small ones can be far off."}, "notes": ["The gradients are for atoms at rest. Vzz is the tensor's principal value of largest size. A coupling is the size of eQVzz/h, for the isotope's tabulated quadrupole moment Q (Stone, IAEA, INDC(NDS)-0833, 2021). A site's number counts its element's sites in the structure's order.", "Spin–orbit coupling is left out, which can move the gradients at and beside Sn. In our tests it moved some heavy elements' by next to nothing, and Bi's in Bi₂Se₃ by over half."], "caution": "Some of these results are doubtful; see the notes after them.", "structure": {"cell": {"a": 6.699, "b": 15.576, "c": 6.706}, "sites": [["Y", "4c", 0, 0.0824, 0.25], ["Y", "4c", 0, 0.4104, 0.25], ["Y", "8d", 0.25, 0.25, 0], ["Sn", "4c", 0, 0.6084, 0.25], ["Ge", "4c", 0, 0.8861, 0.25], ["C", "4c", 0, 0.2488, 0.25]], "relaxed_in": "r²SCAN", "starting_structure": "a calculated one from the Alexandria database"}, "values": {"sites": {"Y1": {"Vzz_1e21_V_per_m2": -10.9, "asymmetry": 0.2}, "Y2": {"Vzz_1e21_V_per_m2": -12.7, "asymmetry": 0.16}, "Y3": {"Vzz_1e21_V_per_m2": -24.7, "asymmetry": 0.03}, "Sn": {"Vzz_1e21_V_per_m2": -8.2, "asymmetry": 0.01}, "Ge": {"Vzz_1e21_V_per_m2": -5.63, "asymmetry": 0.05, "Vzz_axis": "along b (towards a neighbouring Y)", "isotope": "73Ge", "quadrupole_coupling_size_MHz": 26.7, "highest_NQR_line_MHz": 4.44}, "C": {"Vzz_1e21_V_per_m2": 1.21, "asymmetry": 0.01}}}, "ground_state": {"method": "r²SCAN", "program": "dft", "energy_above_hull_meV_per_atom": 48, "magnetic_order": "none"}, "notes_on_the_results": {"notes": ["By Löwdin's projections, Ge's p orbital along the axis of Vzz holds 1.20 electrons, and the two across it 1.12 each on average. These counts move charge from anions to cations, so they compare only between sites with like neighbours, and to about 0.03 electron. In our tests an imbalance of under 0.2 electron followed the gradient poorly.", "At Y1, Y2, Y3, Sn and C, a coarser mesh of k-points may change the gradient by up to a quarter, or by 0.04 × 10²¹ V/m² where it is small."]}, "run_times": {"this_property": ["r²SCAN single point with electric field gradients, 2 runs (14 atoms): 11 s (288 k-points) and 17 s (560 k-points) on 16 vCPUs (AMD EPYC).", "r²SCAN single point (14 atoms, 288 k-points): 16 s on 16 vCPUs (AMD EPYC).", "Together these used 12 vCPU-minutes."]}}